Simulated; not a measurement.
{"formula": "Tm2S3", "space_group": "Ia-3", "property": "relaxed structure and ground state", "method": {"name": "r²SCAN0", "program": "our DFT code", "in_general": "The crystal is relaxed with density functional theory in our DFT code, a plane-wave PAW code, using r²SCAN0, a hybrid of r²SCAN with a quarter of exact exchange, with spin. DFT starts from a learned potential's guess (PET-MAD or PET-OMat) where that lies near the starting structure, and from the starting structure too where the guess goes far. A few collinear magnetic orders are tried wherever a moment survives, and the relaxation keeps the starting symmetry unless such an order lowers it. All this is at 0 K, for perfectly ordered crystals, without zero-point energy, spin–orbit coupling, a Hubbard U or long-range dispersion forces. Here r²SCAN relaxes each crystal first and searches its magnetic orders. r²SCAN0 then relaxes it again on a coarser k-mesh, and its energy is corrected to the usual mesh by the change that r²SCAN shows between the two. In HSE06, where we tested it, that leaves an error of about 2 meV per atom in an insulator, and up to 20 in a metal. Where both functionals give a crystal no moments and a gap of over 0.15 eV, and r²SCAN shows that the coarser mesh displaces its structure, that is corrected in the same way.", "caveats": ["Tm's empty 4f level may really lie below the conduction band, and narrow the gap.", "r²SCAN0 is meant for wide gaps. In our tests, those that it put under 5 eV were 0.8 eV too wide on average.", "Holding 4f in the core can leave false steps in formation energy against La and Lu, which keep it in the valence. We haven't measured them in r²SCAN0. A frozen 4f shell overstates the lanthanides' contraction. In our r²SCAN tests against measured cells, insulators' volumes were typically 2% too large with Pr or Nd and 1 to 2% too small with Dy to Tm, against 0.5% too large with Y, La or Lu.", "Our PAW files hold the 4f electrons of Tm in the core, as those of a trivalent ion, so its 4f moments and levels are left out unless a method treats that shell by name."]}, "notes": ["Tm is calculated as trivalent, with its 4f electrons held in the core, so their moment and levels are left out. Its PAW file is pslibrary's, regenerated by Quantum ESPRESSO 7.5's atomic code with an added f projector that was set by agreement with VASP."], "structure": {"cell": {"a": 12.472}, "sites": [["Tm", "8a", 0, 0, 0], ["Tm", "24d", 0.2977, 0, 0.25], ["S", "48e", 0.0895, 0.1431, 0.6335]], "relaxed_in": "r²SCAN0", "starting_structure": "a measured one from the Crystallography Open Database", "before_relaxation": {"space_group": "Ia-3", "cell": {"a": 12.489}, "sites": [["Tm", "8a", 0, 0, 0], ["Tm", "24d", 0.2978, 0, 0.25], ["S", "48e", 0.0891, 0.1438, 0.6334]]}}, "values": {"volume_Å3_per_atom": 24.25, "density_g_per_cm3": 5.94, "formation_energy_eV_per_atom": -2.501, "band_gap_eV": 4.12, "least_direct_gap_eV": 4.12, "magnetic_order_without_4f_moments": "none"}, "measured": ["Measured at an unlisted temperature: a = 12.489 Å (Zhurnal Neorganicheskoi Khimii 35, 869, 1990; COD 1537163). The relaxed volume is 0.4% smaller. In the measured cell, the relaxed fractional coordinates put every atom within 0.01 Å of its measured place."], "notes_on_the_results": {"notes": ["Relaxed Tm₂S₃: space group Ia-3, 40 atoms in the primitive cell, 24.25 Å³ per atom, 5.94 g/cm³", "Neighbours: Tm1 has 6 S at 2.68 Å [TmS₆ octahedron, angles 83 to 97°]. Tm2 has 6 S (2 at 2.69, 2 at 2.70 and 2 at 2.71 Å). S has 4 Tm at 2.68 to 2.71 Å.", "Formation energy: −2.501 eV per atom, from hcp Tm (space group P6_3/mmc, with weak ferromagnetic 5d moments in r²SCAN0) and orthorhombic S₈ (space group Fddd).", "Holding 4f in the core can leave false steps in formation energy against La and Lu, which keep it in the valence. We haven't measured them in r²SCAN0. A frozen 4f shell overstates the lanthanides' contraction. In our r²SCAN tests against measured cells, insulators' volumes were typically 2% too large with Pr or Nd and 1 to 2% too small with Dy to Tm, against 0.5% too large with Y, La or Lu. Tm's empty 4f level may really lie below the conduction band, and narrow the gap.", "Magnetism: no moments. Tm's 4f moment is left out, since its 4f electrons are held in the core.", "r²SCAN had relaxed the crystal to 24.34 Å³ per atom.", "Band gap (r²SCAN0): 4.12 eV, direct, at Γ. On this structure r²SCAN's gap is 2.64 eV, and direct. r²SCAN0 is meant for wide gaps. In our tests, those that it put under 5 eV were 0.8 eV too wide on average."]}, "run_times": {"this_calculation": ["The learned potential PET-OMat, first guess at the structure, which DFT may not use (40 atoms): 7 s on 4 vCPUs (Intel Xeon).", "Our DFT code, r²SCAN single point, 3 runs (40 atoms): from 9 s to 17 s (both of those: 4×4×4 k-mesh) on 16 vCPUs (AMD EPYC), summing to 42 s.", "Our DFT code, r²SCAN single point (40 atoms, 2×2×2 k-mesh): 10 s on 4 vCPUs (AMD EPYC).", "Our DFT code, r²SCAN relaxation (40 atoms, 3×3×3 k-mesh, 4 steps): 17 s on 16 vCPUs (AMD EPYC).", "Our DFT code, r²SCAN0 relaxation (40 atoms, 2×2×2 k-mesh, 4 steps): 4.0 min on 32 vCPUs (AMD EPYC).", "Our DFT code, r²SCAN single point with band energies, 2 runs (40 atoms, 3×3×3 k-mesh): 7 s (bands at 2 k-points) and 11 s (bands at 8 k-points) on 16 vCPUs (AMD EPYC).", "Our DFT code, r²SCAN0 single point (40 atoms, 3×3×3 k-mesh): 79 s on 32 vCPUs (AMD EPYC).", "Together these used 3.2 vCPU-hours."]}}